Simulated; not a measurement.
{"formula": "LaBr3", "space_group": "P6_3/m", "property": "an insulator's quasiparticle gap, as photoemission measures it", "method": {"name": "G₀W₀, starting from the crystal as relaxed in r²SCAN+rVV10", "program": "dft", "settings": {"start": "HSE06"}, "as_run": ["G₀W₀ from HSE06, by the DFT code, on the structure that r²SCAN+rVV10 relaxed in the DFT code, with the screening's full dependence on frequency and without spin–orbit coupling or phonons. G₀W₀'s gap includes the effect of the self-energy's off-diagonal terms."], "by_quantity": ["band gap, least direct gap: G₀W₀ from HSE06"], "in_general": "One step of many-body perturbation theory corrects a starting functional's band edges for screened exchange and correlation. Excitons, phonons and spin–orbit coupling, which usually lower absorption edges, are left out. Started from r²SCAN it averaged 0.1 eV above 24 simple solids' measured gaps, and started from HSE06 0.3, scattering by 0.2. Those tests extrapolated the basis, where this calculation takes the DFT code's correction for it, and their errors needn't hold where compact d or f levels form a band edge. None of these tests had the self-energy's off-diagonal terms. The DFT code calculates the quasiparticle levels. Our own scripts extrapolate them in k-points, apply the DFT code's correction for the incomplete basis and the effect of its off-diagonal terms, interpolate the corrections onto the crystal's denser bands, and for heavy atoms may estimate spin–orbit coupling from its effect in r²SCAN."}, "caution": "Some of these results are doubtful; see the notes after them.", "values": {"band_gap_by_G₀W₀_from_HSE06_in_eV": 5.87, "least_direct_gap_by_G₀W₀_from_HSE06_in_eV": 5.87, "excess_of_the_least_direct_gap_over_the_band_gap_by_G₀W₀_from_HSE06_in_eV": 0}, "structure": {"cell": {"a": 7.964, "c": 4.509}, "sites": [["La", "2c", "1/3", "2/3", 0.25], ["Br", "6h", 0.3841, 0.086, 0.25]], "relaxed_in": "r²SCAN+rVV10", "starting_structure": "a measured one from the Crystallography Open Database"}, "notes_on_the_results": {"notes": ["G₀W₀ from HSE06, by the DFT code, on the structure that r²SCAN+rVV10 relaxed in the DFT code, with the screening's full dependence on frequency and without spin–orbit coupling or phonons. G₀W₀'s gap includes the effect of the self-energy's off-diagonal terms.", "Band gap by G₀W₀: 5.87 eV, direct, at Γ. Other k-points, in another valley or along a flat band, lie so near an edge in energy that whether the gap is direct is too close to tell. Taken at face value, the valence band is 0.02 eV lower at M than at Γ.", "In HSE06, G₀W₀'s two edge states lie 4.64 eV apart. With bare exact exchange in place of HSE06's exchange and correlation they would lie 11.9 eV apart, so screening and the bands' mixing together take back 6.0 eV. The quasiparticles' weights Z are 0.81 at the top and 0.82 at the bottom.", "Convergence: 36 k-points, with the screening and the empty bands cut off at 100 eV, give an unconverged 5.78 eV between the two states that form the edges once the basis is corrected, but before the bands mix. Extrapolating the mesh, from 16 and 36 points, changes that by 0.00 eV. The DFT code's own correction for the incomplete basis, taken from two further runs on that finer mesh, one without it and one with it and with the program's own choice of bands and screening cutoff, changes it by +0.15 eV. The self-energy's off-diagonal terms, which let the bands mix, are from one more run on that mesh, with more bands, and change the gap by −0.06 eV. The numerical error is about ±0.26 eV, mostly from the basis. That error's share from the basis isn't measured for this crystal, but is taken as 40% of the correction, and at least 0.25 eV. That of the mixing is taken as 1% of the gap.", "HSE06 can mix the empty f levels of La with the d levels, which the off-diagonal terms can undo. The weights Z, the gaps between the same states and any remark on the bands' order are for the states before they mix. The compact f levels of La converge very slowly with the basis in GW, so where they form a band edge, the gap rests on the DFT code's correction for that basis, and may be off by a few tenths of an eV. Spin–orbit coupling narrows r²SCAN's gap by 0.22 eV.", "The self-energy's off-diagonal terms, which G₀W₀ usually leaves out, are included here. They change its band gap by −0.06 eV, and that figure may be off by an amount that isn't measured for this crystal."], "on_the_method": {"caveats": ["HSE06 can mix the empty f levels of La with the d levels, which the off-diagonal terms can undo. The weights Z, the gaps between the same states and any remark on the bands' order are for the states before they mix. The compact f levels of La converge very slowly with the basis in GW, so where they form a band edge, the gap rests on the DFT code's correction for that basis, and may be off by a few tenths of an eV.", "The self-energy's off-diagonal terms, which G₀W₀ usually leaves out, are included here. They change its band gap by −0.06 eV, and that figure may be off by an amount that isn't measured for this crystal.", "The numerical error is about ±0.26 eV, mostly from the basis. That error's share from the basis isn't measured for this crystal, but is taken as 40% of the correction, and at least 0.25 eV. That of the mixing is taken as 1% of the gap."], "uncertainty_of_the_calculation": {"band gap": "0.26 eV"}}}, "run_times": {"this_calculation": ["G₀W₀@HSE06 quasiparticle energies with their ground state (8 atoms, 16 k-points, 594 bands, 100 eV screening cutoff): 79 s on 4 vCPUs (Intel Xeon).", "G₀W₀@HSE06 quasiparticle energies with their ground state (8 atoms, 36 k-points, 594 bands, 100 eV screening cutoff): 44 s on 16 vCPUs (AMD EPYC).", "G₀W₀@HSE06 quasiparticle energies without the basis correction, with their ground state (8 atoms, 36 k-points, 594 bands, 100 eV screening cutoff): 3.0 min on 4 vCPUs (Intel Xeon).", "G₀W₀@HSE06 quasiparticle energies with the basis correction, with their ground state (8 atoms, 36 k-points, 374 bands, 100 eV screening cutoff): 88 s on 4 vCPUs (Intel Xeon).", "G₀W₀@HSE06 quasiparticle energies with the basis correction and off-diagonal terms, with their ground state (8 atoms, 36 k-points, 423 bands, 100 eV screening cutoff): 2.8 min on 4 vCPUs (Intel Xeon).", "r²SCAN+rVV10 single point with band energies (8 atoms, 45 k-points, bands at 8 k-points): 6 s on 4 vCPUs (Intel Xeon).", "r²SCAN single point, 2 runs (8 atoms): 11 s (200 k-points) and 13 s (45 k-points) on 4 vCPUs (Intel Xeon).", "r²SCAN single point with band energies, 3 runs (8 atoms, 45 k-points): from 4 s (bands at 1 k-point) to 22 s (bands at 57 k-points) on 4 vCPUs (Intel Xeon), summing to 32 s.", "r²SCAN+SOC single point with band energies (8 atoms, 45 k-points, with a search for the band edges over many further k-points): 7 s on 16 vCPUs (AMD EPYC).", "Together these used 52 vCPU-minutes."]}}